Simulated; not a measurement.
{"formula": "Cu2MgSiTe3S", "space_group": "Cm", "property": "point defect", "of": {"defect": "Te vacancy", "site": ["Te", "2a", 0.6314, 0, 0.2041]}, "method": {"name": "DD-RSH-CAM supercell at one k-point, with the atoms held where r²SCAN+rVV10 left them after a search in PBEsol, and corrected for its size", "program": "VASP 6.6.1, with our DFT code for the band gap and the permittivities, our DFT code for the step to the valence-band top, and pydefect 0.10.1 for the correction", "known_error": "Seven anion vacancies' levels were 0.2 eV from measured ones on average. Any check of this hybrid's levels against measurement, here or in the notes, used r²SCAN's step from the supercell's highest filled level to the valence-band top. None was repeated with the hybrid's own step, which is used here. That step is calculated in our DFT code, and is taken to be the same in VASP."}, "notes": ["Only the nearest neighbours are listed, so longer bonds may be left out.", "The remaining notes are on the crystal's structure and ground state.", "r²SCAN+rVV10 puts Cu's and Ag's filled d levels too high, so such a compound's gap is typically 0.6 to 1.1 eV too narrow, and can close."], "caution": "Some of these results are doubtful; see the notes after them.", "structure": {"cell": {"a": 8.384, "b": 8.391, "c": 6.968, "beta": 125.8}, "sites": [["Cu", "4b", 0, 0.225, 0], ["Mg", "2a", 0.4545, 0, 0.4455], ["Si", "2a", 0.0048, 0, 0.4664], ["Te", "2a", 0.6314, 0, 0.2041], ["Te", "4b", 0.1253, 0.2365, 0.7413], ["S", "2a", 0.0916, 0, 0.2256]], "relaxed_in": "r²SCAN+rVV10", "starting_structure": "a calculated one from the Open Quantum Materials Database"}, "values": {"host_band_gap_eV": 1.97, "stable_charges": [2, 1, 0], "further_charges_may_be_stable": true, "transition_levels": [{"charges": "+2/+1", "above_valence_band_eV": 0.31, "below_conduction_band_eV": 1.66}, {"charges": "+1/0", "above_valence_band_eV": 0.41, "below_conduction_band_eV": 1.56}]}, "ground_state": {"method": "r²SCAN+rVV10", "program": "our DFT code", "energy_above_hull_meV_per_atom": 87, "magnetic_order": "none"}, "notes_on_the_results": {"notes": ["Charges from +2 to 0 were calculated, in a supercell of 48 atoms whose images lie 10.9 Å apart. There, at one mean-value k-point, away from Γ, VASP relaxed eight defect structures with PBEsol, and then, with r²SCAN+rVV10, the best at each charge that the defect held. A relaxation stops, often at its first step in the second functional, once it is predicted to gain under 4 meV more in the first or 8 meV in the second, and that gain is counted. One that runs out of steps may have up to 50 meV left. The size correction (after Kumagai and Oba) uses a static permittivity of 9.8 to 10.7 by axis. Of two sites it is on the one that is lowest at a charge of +2, by 0.04 eV in PBEsol. Its other charges were started only there, and on another site its levels may differ.", "VASP then ran DD-RSH-CAM on three of the defect's structures and on the perfect cell, with the atoms held. Those are the states that were stable in r²SCAN or might become so, and the hybrid hasn't tested any other charge. The valence-band top is the perfect cell's highest level, moved by DD-RSH-CAM's own step from its k-point to the true top, and the gap of 2.0 eV is DD-RSH-CAM's by our DFT code. These values leave out spin–orbit coupling, which narrows the ground state's gap by 0.08 eV. The step from the perfect cell's highest filled level to the valence-band top is 0.31 eV, by two DD-RSH-CAM runs in our DFT code on r²SCAN+rVV10's structures: the perfect supercell at its one k-point, and the crystal's own cell on a k-mesh. Having only one k-point shifts that level, usually downwards through the exact exchange, and counting the step from it cancels that error. DD-RSH-CAM's share of exact exchange falls from 100% at short range to 12% at long range, which is the inverse of the crystal's electronic permittivity, and is half way between at 0.4 Å. In our tests DD-RSH-CAM gives Cu₂O its measured gap, but makes those of CuCl, CuBr and CuI 0.5 to 0.8 eV too wide.", "As the Fermi level rises through the gap, the defect's charge seems to go from +2 to +1, then 0. (+2/+1) lies 0.31 eV above the valence-band top and 1.66 eV below the conduction-band bottom. (+1/0) lies 0.41 eV above the valence-band top and 1.56 eV below the conduction-band bottom. No negative state was found to be stable in the gap.", "Counting from the valence-band top, the study from r²SCAN+rVV10's energies, in HSE06's gap of 1.7 eV, has (+2/0) at 0.21 eV. That puts (+2/0) 1.51 eV below HSE06's conduction-band bottom.", "At a charge of +2, its nearest Si (at first 2.54 Å away) moves about 0.7 Å outwards, its 2 nearest Cu (at first 2.59 Å away) move about 0.65 Å outwards, and its nearest Mg (at first 2.82 Å away) moves about 0.7 Å outwards. At a charge of +1, with one unpaired electron and 34% of the atoms' spin on one Si, one Mg atom nearby moves 1.7 Å away from the site, and then has 1 S at 2.48 Å, 4 Te at 2.77 to 3.35 Å, 2 Cu at 2.96 Å and 1 Si at 2.99 Å. At a charge of 0, its nearest Si (at first 2.54 Å away) moves about 0.45 Å inwards, its 2 nearest Cu (at first 2.59 Å away) move about 0.6 Å outwards, and its nearest Mg (at first 2.82 Å away) moves about 0.3 Å outwards.", "No run was made at a negative charge, since the search stops where PBEsol shows no level of the defect's own for more electrons, so such a state isn't ruled out.", "The study in r²SCAN has these doubts, which the hybrid hasn't tested. A separate search, for the crystal's doping limits, found this defect lower, with a formation energy at the valence-band top of 3.89 eV at a charge of −1 and 5.07 eV at −2, though perhaps on another site. So a stable charge or a level may be missing or wrong here.", "The charge +1 is stable by only 0.05 eV, which is within this method's error, so it may not be stable at all."]}, "run_times": {"this_property": ["Our DFT code, r²SCAN DFPT permittivity and Born charges with their ground state (8 atoms, 120 k-points, further k-points of its own for the field's response): 58 s on 16 vCPUs (AMD EPYC).", "Our DFT code, RPA@r²SCAN dielectric matrix at one q-point with its ground state (8 atoms, 4 k-points, 829 empty bands, 150 eV screening cutoff): 26 s on 16 vCPUs (AMD EPYC).", "Our DFT code, DD-RSH-CAM single point (8 atoms, 75 k-points): 1.7 min on 16 vCPUs (AMD EPYC).", "Our DFT code, DD-RSH-CAM's screened stand-in single point with band energies (8 atoms, 75 k-points, bands at 5 k-points): 2.4 min on 16 vCPUs (AMD EPYC).", "Our DFT code, r²SCAN single point, 2 runs (8 atoms): 10 s (60 k-points) and 24 s (200 k-points) on 4 vCPUs (AMD EPYC).", "Our DFT code, r²SCAN single point with band energies, 2 runs (8 atoms, 60 k-points): 10 s (bands at 21 k-points) and 30 s (bands at 106 k-points) on 4 vCPUs (AMD EPYC).", "Our DFT code, HSE06 single point with band energies (8 atoms, 75 k-points, bands at 5 k-points): 2.0 min on 16 vCPUs (AMD EPYC).", "Our DFT code, r²SCAN single point with band energies (8 atoms, 100 k-points, bands at 4 k-points): 13 s on 4 vCPUs (AMD EPYC).", "Our DFT code, r²SCAN DFPT Γ-point phonons, permittivity and Born charges with their ground state (8 atoms, 120 k-points, further k-points of its own for the field's response): 71 s on 16 vCPUs (AMD EPYC).", "pydefect, finite-size charge corrections, 9 runs: 2 to 3 s each on 4 vCPUs (AMD EPYC), summing to 20 s.", "Our DFT code, DD-RSH-CAM single point of the perfect supercell for the step to the valence-band top (48 atoms, 1 k-point): 20 s on 16 vCPUs (Intel Xeon).", "Our DFT code, DD-RSH-CAM single point with band edges for the step to the valence-band top (8 atoms, 125 k-points): 36 s on 16 vCPUs (Intel Xeon).", "Its runs, timed or not, include those on the perfect crystal, and the semilocal search for the defect's structures."]}}